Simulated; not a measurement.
{"material": "amorphous Ge₂₃In₁₂Se₆₅", "nominal_atomic_percent": {"Ge": 23.0, "In": 12.0, "Se": 65.0}, "how_its_cells_were_made": "A learned potential (a NEP) cooled 6 melts of about 100 atoms (starting temperature 1200 K) at 0.7 K/ps, under 0.3 GPa, and another, PET-MAD, annealed them. VASP, in r²SCAN+rVV10 without spin, then relaxed each glass's atoms and volume at 0 K. The melts were cooled under a load, which was chosen to bring six trial glasses near their measured densities. So fast a quench leaves more disorder than a real glass has, and the composition may really crystallise or unmix.", "cell": "Number 6 of 6. One cell's values scatter about the glass's.", "atoms_in_the_cell": {"Ge": 23, "In": 12, "Se": 65}, "structure": {"method": "A learned potential's quench, last relaxed in r²SCAN+rVV10 by our DFT code.", "cubic_cell_side_angstrom": 14.392, "positions_angstrom": {"Ge": [[2.88, 14.23, 8.96], [9.78, 10.16, 10.65], [13.41, 3.93, 0.63], [13.62, 1.62, 8.28], [13.23, 1.28, 4.96], [13.94, 8.48, 6.75], [7.56, 4.96, 2.8], [0.79, 1.94, 2.17], [8.61, 12.16, 1.0], [8.71, 8.07, 8.02], [7.74, 1.81, 11.35], [8.23, 6.52, 5.41], [5.95, 6.6, 14.33], [14.26, 10.18, 3.76], [2.07, 12.57, 12.38], [4.15, 5.88, 11.11], [3.8, 0.11, 0.47], [10.84, 9.49, 14.23], [11.53, 3.5, 10.74], [2.67, 2.32, 6.21], [1.73, 11.04, 9.35], [12.56, 7.08, 1.41], [7.95, 12.15, 4.1]], "In": [[2.35, 7.57, 8.7], [9.6, 13.2, 12.33], [5.57, 2.34, 4.72], [6.58, 0.9, 8.43], [2.86, 4.25, 14.32], [12.52, 5.63, 8.56], [0.09, 10.35, 0.25], [3.09, 9.72, 5.8], [3.51, 11.23, 2.38], [3.89, 9.41, 13.13], [0.55, 4.38, 11.4], [9.91, 0.51, 5.38]], "Se": [[13.12, 10.47, 5.82], [12.93, 8.46, 13.61], [8.07, 5.9, 0.71], [1.75, 13.39, 0.24], [0.09, 4.1, 2.81], [7.41, 12.28, 13.41], [13.38, 2.29, 11.48], [1.85, 11.54, 4.43], [0.67, 5.25, 8.99], [1.27, 12.97, 7.79], [9.72, 2.93, 12.37], [8.65, 0.07, 10.04], [5.1, 13.22, 1.92], [11.28, 11.91, 10.84], [10.87, 11.96, 0.2], [11.46, 3.1, 8.35], [10.57, 8.44, 1.89], [7.75, 1.9, 6.31], [6.17, 6.25, 4.25], [9.48, 12.39, 5.84], [5.03, 13.28, 8.71], [4.14, 5.98, 1.29], [12.29, 6.84, 6.35], [0.1, 11.35, 12.24], [3.86, 4.2, 5.48], [8.4, 13.98, 2.59], [5.85, 11.78, 5.25], [0.0, 7.98, 3.08], [10.75, 8.87, 8.9], [9.62, 5.25, 3.99], [3.75, 9.93, 8.26], [2.88, 2.17, 8.57], [7.66, 10.88, 9.83], [9.31, 8.8, 12.58], [2.42, 9.35, 0.92], [2.01, 0.23, 11.19], [11.44, 5.83, 10.92], [5.18, 9.82, 4.08], [0.16, 2.93, 6.16], [8.47, 5.74, 7.65], [4.36, 5.85, 8.81], [8.62, 8.82, 5.77], [12.4, 14.31, 6.7], [2.61, 7.61, 11.67], [3.14, 3.74, 11.77], [4.15, 11.63, 11.89], [1.66, 7.5, 6.01], [14.06, 1.69, 0.12], [6.95, 8.66, 9.5], [11.33, 2.07, 3.86], [8.01, 10.41, 2.49], [3.72, 0.51, 5.15], [0.03, 9.1, 9.03], [3.18, 2.21, 1.71], [11.28, 4.65, 0.4], [6.35, 3.02, 9.94], [0.51, 5.46, 13.83], [6.12, 8.93, 14.27], [13.31, 11.58, 2.17], [6.89, 1.56, 13.56], [0.45, 0.15, 3.66], [6.82, 2.76, 2.5], [10.51, 1.02, 13.49], [4.71, 0.87, 12.81], [6.24, 5.7, 12.15]]}}, "density": {"method": "The volume that VASP's r²SCAN+rVV10 gave after the learned potential's quench.", "known_error": "It was about 4% under the measured density in 32 chalcogenide glasses and films.", "g_per_cm3": 4.56}, "thermal_conductivity": {"method": "Calculated by the harmonic theory of Allen and Feldman, in r²SCAN+rVV10 without spin, by our plane-wave PAW DFT code. That relaxed the cell's atoms again at its volume, to 0.003 eV/Å, and found its force constants by perturbation theory, at 300 eV and Γ. They were interpolated to 4×4×4 wavevectors, with the long-ranged forces of the Born charges. A mode's diffusivity sums its couplings to the others by the heat flux, and we gave that sum's delta function a Gaussian's standard deviation of 0.41 meV, which is four spacings of the lower half of the modes. The modes have Bose–Einstein statistics, and the structure is frozen at every temperature. Anharmonicity, the long free paths of sound waves, any electrons' heat and a film's interfaces are left out.", "known_error": "It usually reads low, and it failed its check on changes. For about 35 chalcogenide glasses and films at room temperature, it gave a median of about 0.75 of the measured value, and 0.6 to 1.15 for eight in ten. Most bulk selenides read about 0.7, as did Ge₂Sb₂Te₅, the best-measured film, while one laboratory's films and two Te-rich glasses mostly read high. It followed the changes among bulk Ge–Ga–Se glasses, but among like tellurides it did worse than assuming none. Other temperatures are unchecked, and many such glasses soften or crystallise below 600 K.", "at_300_k_w_per_m_k": 0.164, "along_x_y_and_z_at_300_k_w_per_m_k": [0.17, 0.136, 0.187], "by_temperature_w_per_m_k": {"100 K": 0.145, "150 K": 0.156, "200 K": 0.16, "250 K": 0.163, "300 K": 0.164, "400 K": 0.165, "500 K": 0.166, "600 K": 0.166}}, "dielectric_response": {"method": "Perturbation theory in r²SCAN+rVV10 by our DFT code, on one shifted k-point, with the ions' part from the harmonic modes at Γ. One soft mode can dominate that part in a cell.", "known_error": "These weren't checked against measurements, and defect levels in a quenched cell's gap can inflate them. In 99 chalcogenide cells the electronic constant was a median 6% above that of a method in VASP, and the static one 9%.", "electronic_dielectric_constant": 6.81, "static_dielectric_constant": 11.8, "mean_born_charges_e": {"Ge": 2.44, "In": 2.77, "Se": -1.38}}, "run_times": ["r²SCAN+rVV10 relaxation, perturbation theory with a field and Allen–Feldman sums in our DFT code (100 atoms): 929 s on 16 vCPUs (AMD EPYC)."]}